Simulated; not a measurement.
{"material": "Os on CdTe(110)", "family": "semiconductors under one contact", "design": {"semiconductor": "CdTe", "face": "(110)", "contact": "Os"}, "name": "Os on CdTe(110)", "semiconductor": "CdTe", "semiconductor_face": "(110)", "contact": "Os", "contact_structure": "hcp", "contact_space_group": "P6_3/mmc", "spin": "none, so any magnetic order is left out", "terminating_element": null, "segregated_element": null, "method": "Periodic cells of alternating semiconductor and contact, each with two interfaces and its own orientation of the contact, which takes the strain. The learned potential PET-MAD chose each cell's endings and arrangement. Our DFT code then relaxed all but the semiconductor's middle in r²SCAN (PAW, 480 eV). A barrier joins r²SCAN's Fermi level to the bulk's HSE06 band edges through the electrostatic potential in that middle, with spin–orbit coupling in the valence edge. It and the interface energy are means of the cell's two interfaces. The interface energy is against the bulk semiconductor and the strained contact, whose strain energy is the learned potential's, at the chemical potentials given, which are in the middle of any range that is left free, and against the pure element for any added atoms. That with no reservoir has each cell at the potentials that favour it least, of those that the two crystals allow. A relaxation has settled once its forces are under 0.12 eV/Å and the next step promises under 0.03 eV, or once they are under 0.35 eV/Å and two steps have gained under 0.03 eV.", "check_against_measurements": {"summary": "The calculated electron barriers were compared with 84 published values, for cleanly laid metals and a few silicides on 16 semiconductors, and their difference between two semiconductors under one contact was 0.42 eV off (root mean square), or 0.38 eV without two partly finished cases. Diamond, SiC, GaN and ZnO were then set aside, as their barriers had been 0.6 to 1.2 eV off in separate checks of changing the contact, and on the other eleven it was 0.30 eV off, against 0.58 eV for predicting none, with barriers that were 0.16 eV too low on average, and nearly 0.4 eV on ZnS, ZnTe and CdTe. The difference between two contacts on one III–V crystal was worse than predicting none, and so was that between two nitrides or other such compounds on Si or Ge. On Ge, counting a later comparison, six of the seven contacts that were calculated under 0.35 eV measure 0.49 to 0.60. The ordered alloys, InAs, GaSb, AlSb, AlP, BP, BAs, BeTe, CdSe, the polar faces of CdS, compound contacts on any of these but Si and Ge, hole barriers, interface energies and the effect of changing the face are unchecked.", "properties": {"electron barrier": {"bar": "missed, with an error in a change of 0.42 eV, against a bar of 0.40 and 1.50 for predicting no change, once two partly finished cases are counted", "least_change_taken_as_resolved": "0.45 eV"}}, "failed": {"a barrier's change between two contacts on one III–V crystal": "an error in a change of 0.22 eV, against a bar of 0.40 and 0.17 for predicting no change", "a barrier's change between two nitrides or other such compounds on Si or Ge": "an error in a change of 0.36 eV, against a bar of 0.40 and 0.26 for predicting no change"}}, "notes": ["with one cell, the barrier is that of the arrangement found, and another search could give a different one", "every interface is clean and at 0 K; the search lets the outer 3 to 4 Å of each crystal mix, which for a reactive metal can take up most or all of the contact, as that may be only 11 Å thick", "the search is short and can miss the lowest arrangement, and the barriers have no image lowering or band bending", "the k-mesh is shifted to leave out the zone's centre, so states at a band's very edge aren't sampled; a negative barrier means that the Fermi level lies in the band, and its size is rough", "VASP supplied the band edges' small steps from the k-mesh to the true extrema, and the spin–orbit shift"], "electron_barrier_eV": 0.2, "hole_barrier_eV": 1.05, "hse06_band_gap_eV": 1.24, "interface_energy_J_per_m2": 2.51, "interface_energy_with_no_reservoir_J_per_m2": 2.61, "values_are": "means over the cells", "cells_without_a_result": 0, "barrier_standard_error_eV": 0.14, "barrier_standard_error_is": "from the 0.14 eV by which such a contact's cells usually scatter", "chemical_potentials_against_the_elements_eV": {"Cd": -0.57, "Te": -0.57, "Os": 0.0}, "cells": [{"contact_face": "(10-11)", "contact_strains_percent": [2.8, -5.9], "area_angstrom2": 91.3, "formula": "Cd39Os98Te41", "electron_barrier_eV": 0.2, "hole_barrier_eV": 1.05, "interface_energy_J_per_m2": 2.51, "k_mesh": [4, 2, 1], "largest_force_eV_per_angstrom": 0.044, "relaxation_settled": true, "thickest_mixed_layer_angstrom": 0.0, "contact_atoms": 98, "contact_atoms_over_3.6_angstrom_from_the_semiconductors": 70, "structure_from_the_learned_potential": {"lattice_angstrom": [[0.0, 6.561, 0.0], [-13.917, 0.0, 0.0], [-4.084, 2.743, 44.976]], "species": ["Os", "Os", "Os", "Os", "Os", "Os", "Os", "Os", "Os", "Os", "Os", "Os", "Os", "Os", "Os", "Os", "Os", "Os", "Os", "Os", "Os", "Os", "Os", "Os", "Os", "Os", "Os", "Os", "Te", "Te", "Cd", "Te", "Cd", "Te", "Cd", "Cd", "Te", "Te", "Te", "Cd", "Cd", "Te", "Te", "Cd", "Te", "Cd", "Cd", "Te", "Te", "Te", "Cd", "Cd", "Cd", "Te", "Te", "Te", "Cd", "Cd", "Cd", "Te", "Te", "Te", "Cd", "Cd", "Cd", "Te", "Te", "Te", "Cd", "Cd", "Cd", "Te", "Te", "Te", "Cd", "Cd", "Cd", "Te", "Te", "Te", "Cd", "Cd", "Cd", "Te", "Te", "Te", "Cd", "Cd", "Cd", "Cd", "Cd", "Te", "Te", "Cd", "Te", "Cd", "Cd", "Te", "Te", "Te", "Cd", "Te", "Cd", "Cd", "Te", "Cd", "Te", "Te", "Os", "Os", "Os", "Os", "Os", "Os", "Os", "Os", "Os", "Os", "Os", "Os", "Os", "Os", "Os", "Os", "Os", "Os", "Os", "Os", "Os", "Os", "Os", "Os", "Os", "Os", "Os", "Os", "Os", "Os", "Os", "Os", "Os", "Os", "Os", "Os", "Os", "Os", "Os", "Os", "Os", "Os", "Os", "Os", "Os", "Os", "Os", "Os", "Os", "Os", "Os", "Os", "Os", "Os", "Os", "Os", "Os", "Os", "Os", "Os", "Os", "Os", "Os", "Os", "Os", "Os", "Os", "Os", "Os", "Os"], "cartesian_positions_angstrom": [[-3.994, 4.47, -18.488], [-2.003, 6.346, -18.494], [-0.012, 1.651, -18.469], [-11.951, 3.527, -18.439], [-9.958, 5.389, -18.415], [-5.97, 2.567, -18.419], [-7.966, 0.703, -18.39], [-3.565, 1.834, -18.178], [-1.598, 3.69, -18.153], [-13.521, 5.562, -18.14], [-5.578, 6.503, -18.121], [-7.56, 4.603, -18.098], [-11.529, 0.882, -18.088], [-9.532, 2.741, -18.057], [-3.661, 6.144, -16.451], [-1.689, 1.462, -16.433], [-5.604, 4.265, -16.391], [-11.632, 5.234, -16.351], [-13.689, 3.366, -16.358], [-9.618, 0.525, -16.321], [-7.572, 2.366, -16.275], [-1.284, 5.433, -16.131], [-11.288, 2.599, -16.077], [-13.21, 0.725, -16.087], [-3.204, 3.588, -16.088], [-9.177, 4.473, -16.027], [-7.166, 6.288, -16.007], [-5.097, 1.651, -16.005], [-9.478, 2.394, -14.263], [-2.982, 1.847, -14.116], [-13.46, 5.429, -14.003], [-12.993, 2.288, -13.948], [-10.474, 5.837, -13.877], [-6.553, 1.258, -13.888], [-2.875, 5.292, -13.803], [-6.834, 4.604, -13.772], [-4.731, 4.949, -11.731], [-9.154, 5.06, -11.589], [-0.08, 4.945, -11.318], [-2.459, 3.272, -11.32], [-11.492, 3.59, -11.089], [-6.949, 1.874, -9.558], [-11.522, 1.6, -9.174], [-4.893, 0.024, -9.282], [-2.44, 1.565, -9.164], [-9.046, 0.1, -9.186], [-0.016, 0.169, -9.069], [-0.005, 4.89, -6.934], [-9.215, 4.922, -6.964], [-4.706, 4.937, -6.986], [-11.542, 3.336, -6.89], [-6.946, 3.139, -7.047], [-2.39, 3.337, -6.9], [-11.598, 1.64, -4.639], [-6.959, 1.64, -4.639], [-2.32, 1.64, -4.639], [-9.278, 0.0, -4.639], [-4.639, 0.0, -4.639], [0.0, 0.0, -4.639], [-9.278, 4.92, -2.32], [-4.639, 4.92, -2.32], [0.0, 4.92, -2.32], [-6.959, 3.28, -2.32], [-2.32, 3.28, -2.32], [-11.598, 3.28, -2.32], [-6.959, 1.64, 0.0], [-2.32, 1.64, 0.0], [-11.598, 1.64, 0.0], [-4.639, 0.0, 0.0], [0.0, 0.0, 0.0], [-9.278, 0.0, 0.0], [-4.639, 4.92, 2.32], [0.0, 4.92, 2.32], [-9.278, 4.92, 2.32], [-2.32, 3.28, 2.32], [-11.598, 3.28, 2.32], [-6.959, 3.28, 2.32], [-2.32, 1.64, 4.639], [-11.598, 1.64, 4.639], [-6.959, 1.64, 4.639], [0.0, 0.0, 4.639], [-9.278, 0.0, 4.639], [-4.639, 0.0, 4.639], [-0.096, 4.788, 6.846], [-9.28, 4.908, 6.939], [-4.588, 5.007, 7.057], [-11.629, 3.316, 6.9], [-6.87, 3.35, 6.89], [-2.415, 3.126, 7.07], [-9.352, 0.257, 9.016], [-0.064, 6.363, 9.105], [-11.794, 1.682, 9.206], [-6.958, 1.709, 9.249], [-4.572, 0.068, 9.491], [-2.188, 1.638, 9.516], [-7.282, 3.926, 10.983], [-13.703, 2.508, 11.143], [-4.488, 4.375, 11.298], [-9.64, 5.359, 11.372], [-0.068, 5.16, 11.861], [-2.354, 4.6, 13.541], [-12.111, 1.631, 13.74], [-9.33, 0.237, 13.804], [-11.884, 4.927, 13.848], [-6.012, 0.556, 13.893], [-5.424, 4.029, 13.938], [-8.543, 3.421, 14.067], [-1.77, 1.328, 14.207], [-13.64, 1.14, 15.938], [-9.705, 4.903, 15.936], [-1.74, 5.815, 15.993], [-11.7, 3.042, 15.996], [-5.662, 2.082, 16.031], [-7.66, 0.206, 16.028], [-3.675, 3.958, 16.049], [-5.219, 6.025, 16.291], [-1.277, 3.234, 16.303], [-7.232, 4.136, 16.305], [-11.226, 0.406, 16.29], [-9.239, 2.241, 16.314], [-13.253, 5.098, 16.342], [-3.285, 1.351, 16.372], [-13.302, 2.857, 18.043], [-11.307, 4.746, 18.045], [-9.328, 0.057, 18.044], [-7.326, 1.924, 18.057], [-3.354, 5.684, 18.067], [-1.357, 0.99, 18.067], [-5.335, 3.811, 18.072], [-8.905, 3.97, 18.357], [-6.915, 5.844, 18.373], [-12.878, 0.227, 18.374], [-10.906, 2.103, 18.374], [-0.957, 4.904, 18.397], [-2.929, 3.031, 18.401], [-4.936, 1.158, 18.416], [-1.056, 2.798, 20.186], [-9.019, 1.866, 20.167], [-12.986, 4.672, 20.177], [-3.039, 0.924, 20.187], [-7.03, 3.738, 20.171], [-11.006, 6.551, 20.182], [-5.035, 5.613, 20.183], [-2.63, 4.834, 20.536], [-10.59, 3.897, 20.512], [-0.639, 0.146, 20.529], [-4.621, 2.958, 20.524], [-8.604, 5.773, 20.511], [-12.577, 2.023, 20.526], [-6.618, 1.085, 20.527], [-0.736, 4.574, 22.298], [-8.701, 3.639, 22.276], [-12.672, 6.448, 22.297], [-2.724, 2.701, 22.288], [-6.709, 5.513, 22.274], [-10.687, 1.763, 22.287], [-4.713, 0.827, 22.279], [-2.314, 0.041, 22.638], [-10.283, 5.662, 22.627], [-0.33, 1.912, 22.641], [-4.307, 4.728, 22.628], [-8.295, 0.978, 22.615], [-12.265, 3.787, 22.634], [-6.302, 2.852, 22.617], [-0.427, 6.335, 24.421], [-8.388, 5.413, 24.37], [-12.362, 1.655, 24.412], [-2.409, 4.467, 24.394], [-6.396, 0.726, 24.364], [-10.378, 3.532, 24.396], [-4.401, 2.597, 24.377], [-1.998, 1.817, 24.74], [-9.97, 0.881, 24.735], [-0.008, 3.688, 24.766], [-3.99, 6.502, 24.722], [-7.978, 2.761, 24.72], [-11.945, 5.561, 24.755], [-5.982, 4.633, 24.71]]}, "structure_relaxed_in_r2scan": {"lattice_angstrom": [[0.0, 6.561, 0.0], [-13.917, 0.0, 0.0], [-4.118, 2.837, 44.968]], "species": ["Os", "Os", "Os", "Os", "Os", "Os", "Os", "Os", "Os", "Os", "Os", "Os", "Os", "Os", "Os", "Os", "Os", "Os", "Os", "Os", "Os", "Os", "Os", "Os", "Os", "Os", "Os", "Os", "Te", "Te", "Cd", "Te", "Cd", "Te", "Cd", "Cd", "Te", "Te", "Te", "Cd", "Cd", "Te", "Te", "Cd", "Te", "Cd", "Cd", "Te", "Te", "Te", "Cd", "Cd", "Cd", "Te", "Te", "Te", "Cd", "Cd", "Cd", "Te", "Te", "Te", "Cd", "Cd", "Cd", "Te", "Te", "Te", "Cd", "Cd", "Cd", "Te", "Te", "Te", "Cd", "Cd", "Cd", "Te", "Te", "Te", "Cd", "Cd", "Cd", "Te", "Te", "Te", "Cd", "Cd", "Cd", "Cd", "Cd", "Te", "Te", "Cd", "Te", "Cd", "Cd", "Te", "Te", "Te", "Cd", "Te", "Cd", "Cd", "Te", "Cd", "Te", "Te", "Os", "Os", "Os", "Os", "Os", "Os", "Os", "Os", "Os", "Os", "Os", "Os", "Os", "Os", "Os", "Os", "Os", "Os", "Os", "Os", "Os", "Os", "Os", "Os", "Os", "Os", "Os", "Os", "Os", "Os", "Os", "Os", "Os", "Os", "Os", "Os", "Os", "Os", "Os", "Os", "Os", "Os", "Os", "Os", "Os", "Os", "Os", "Os", "Os", "Os", "Os", "Os", "Os", "Os", "Os", "Os", "Os", "Os", "Os", "Os", "Os", "Os", "Os", "Os", "Os", "Os", "Os", "Os", "Os", "Os"], "cartesian_positions_angstrom": [[-3.982, 4.454, -18.487], [-1.98, 6.346, -18.509], [0.001, 1.636, -18.466], [-11.928, 3.532, -18.467], [-9.95, 5.388, -18.441], [-5.95, 2.562, -18.432], [-7.963, 0.69, -18.39], [-3.557, 1.802, -18.174], [-1.57, 3.667, -18.128], [-13.507, 5.524, -18.141], [-5.573, 6.482, -18.115], [-7.555, 4.577, -18.105], [-11.503, 0.89, -18.076], [-9.503, 2.732, -18.034], [-3.654, 6.189, -16.475], [-1.715, 1.511, -16.429], [-5.62, 4.31, -16.423], [-11.631, 5.268, -16.361], [-13.674, 3.392, -16.379], [-9.633, 0.549, -16.314], [-7.578, 2.37, -16.294], [-1.258, 5.484, -16.138], [-11.275, 2.642, -16.092], [-13.219, 0.741, -16.121], [-3.212, 3.638, -16.091], [-9.172, 4.498, -16.058], [-7.167, 6.301, -15.992], [-5.112, 1.699, -16.04], [-9.474, 2.368, -14.263], [-3.021, 1.864, -14.118], [-13.41, 5.431, -14.033], [-12.998, 2.275, -14.001], [-10.421, 5.834, -13.88], [-6.553, 1.26, -13.896], [-2.923, 5.293, -13.849], [-6.842, 4.528, -13.853], [-4.756, 4.955, -11.714], [-9.153, 4.997, -11.545], [-0.057, 4.896, -11.341], [-2.484, 3.3, -11.361], [-11.482, 3.629, -10.944], [-6.954, 1.879, -9.543], [-11.537, 1.549, -9.136], [-4.891, 0.028, -9.304], [-2.44, 1.569, -9.197], [-9.044, 0.093, -9.203], [-0.043, 0.125, -9.109], [-0.017, 4.888, -6.926], [-9.221, 4.92, -6.954], [-4.701, 4.941, -6.982], [-11.552, 3.332, -6.906], [-6.946, 3.15, -7.05], [-2.395, 3.32, -6.934], [-11.598, 1.64, -4.639], [-6.959, 1.64, -4.639], [-2.32, 1.64, -4.639], [-9.278, 0.0, -4.639], [-4.639, 0.0, -4.639], [0.0, 0.0, -4.639], [-9.278, 4.92, -2.32], [-4.639, 4.92, -2.32], [0.0, 4.92, -2.32], [-6.959, 3.28, -2.32], [-2.32, 3.28, -2.32], [-11.598, 3.28, -2.32], [-6.959, 1.64, 0.0], [-2.32, 1.64, 0.0], [-11.598, 1.64, 0.0], [-4.639, 0.0, 0.0], [0.0, 0.0, 0.0], [-9.278, 0.0, 0.0], [-4.639, 4.92, 2.32], [0.0, 4.92, 2.32], [-9.278, 4.92, 2.32], [-2.32, 3.28, 2.32], [-11.598, 3.28, 2.32], [-6.959, 3.28, 2.32], [-2.32, 1.64, 4.639], [-11.598, 1.64, 4.639], [-6.959, 1.64, 4.639], [0.0, 0.0, 4.639], [-9.278, 0.0, 4.639], [-4.639, 0.0, 4.639], [-0.087, 4.787, 6.835], [-9.279, 4.906, 6.926], [-4.587, 5.005, 7.054], [-11.628, 3.299, 6.932], [-6.87, 3.339, 6.917], [-2.411, 3.135, 7.08], [-9.374, 0.237, 9.036], [0.006, 6.384, 9.077], [-11.775, 1.723, 9.267], [-6.959, 1.685, 9.25], [-4.588, 0.03, 9.53], [-2.188, 1.596, 9.483], [-7.244, 3.923, 10.972], [-13.8, 2.414, 11.224], [-4.458, 4.343, 11.309], [-9.614, 5.301, 11.36], [-0.05, 5.119, 11.78], [-2.278, 4.536, 13.598], [-12.068, 1.549, 13.775], [-9.333, 0.195, 13.814], [-11.954, 4.886, 13.87], [-6.004, 0.538, 13.933], [-5.438, 4.041, 13.968], [-8.543, 3.37, 14.067], [-1.728, 1.294, 14.205], [-13.612, 1.064, 15.966], [-9.696, 4.858, 15.942], [-1.704, 5.75, 16.008], [-11.694, 3.005, 15.977], [-5.634, 2.046, 16.058], [-7.647, 0.172, 16.042], [-3.674, 3.897, 16.053], [-5.21, 5.972, 16.296], [-1.267, 3.164, 16.301], [-7.234, 4.101, 16.305], [-11.19, 0.37, 16.3], [-9.225, 2.216, 16.321], [-13.222, 5.041, 16.358], [-3.243, 1.298, 16.356], [-13.308, 2.835, 18.014], [-11.302, 4.733, 18.041], [-9.332, 0.059, 18.04], [-7.335, 1.919, 18.013], [-3.362, 5.676, 18.039], [-1.344, 0.973, 18.053], [-5.333, 3.814, 18.065], [-8.9, 3.953, 18.364], [-6.923, 5.829, 18.375], [-12.87, 0.212, 18.391], [-10.903, 2.094, 18.37], [-0.949, 4.888, 18.419], [-2.927, 2.999, 18.402], [-4.934, 1.14, 18.406], [-1.06, 2.81, 20.187], [-9.023, 1.873, 20.178], [-12.988, 4.682, 20.196], [-3.05, 0.929, 20.189], [-7.038, 3.748, 20.185], [-11.004, 6.551, 20.194], [-5.036, 5.623, 20.18], [-2.631, 4.842, 20.508], [-10.592, 3.914, 20.497], [-0.644, 0.16, 20.505], [-4.626, 2.976, 20.508], [-8.603, 5.794, 20.498], [-12.576, 2.04, 20.5], [-6.619, 1.106, 20.498], [-0.746, 4.605, 22.284], [-8.71, 3.671, 22.269], [-12.686, 6.483, 22.281], [-2.737, 2.735, 22.277], [-6.717, 5.547, 22.256], [-10.698, 1.798, 22.273], [-4.728, 0.857, 22.266], [-2.325, 0.078, 22.633], [-10.291, 5.695, 22.631], [-0.341, 1.951, 22.639], [-4.313, 4.765, 22.62], [-8.304, 1.013, 22.61], [-12.271, 3.818, 22.637], [-6.307, 2.894, 22.61], [-0.444, 6.397, 24.417], [-8.402, 5.472, 24.385], [-12.375, 1.709, 24.414], [-2.427, 4.514, 24.404], [-6.416, 0.786, 24.377], [-10.399, 3.589, 24.414], [-4.415, 2.654, 24.374], [-2.014, 1.876, 24.716], [-9.981, 0.951, 24.715], [-0.021, 3.748, 24.743], [-4.009, 6.568, 24.707], [-7.992, 2.824, 24.709], [-11.961, 5.632, 24.739], [-5.992, 4.696, 24.69]]}}], "notes_on_the_results": {"notes": ["the search could add or remove atoms at the chemical potentials given, as if from a reservoir, and the interface energy includes what that gained; had the two crystals been their only source, with pure elements left over, the same cells would give 2.61 J/m², or less if those elements reacted in turn", "the calculated gap is 0.2 to 0.4 eV narrower than the measured one"]}, "run_times": ["structure search with the learned potential PET-MAD, 3 runs (108 to 178 atoms): 505 to 896 s each on 16 vCPUs (AMD EPYC).", "r²SCAN relaxation in our DFT code (178 atoms): 424 s on 60 vCPUs (Intel Xeon).", "r²SCAN single point in our DFT code (178 atoms): 995 s on 60 vCPUs (Intel Xeon)."]}